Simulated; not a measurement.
{"material": "amorphous SiO₂/largely crystalline HfO₂ with an oxide layer of 75% Ta and 25% Li", "family": "dipole layers between amorphous silica and largely crystalline hafnia", "design": {"dopant": "Li", "codopant": "Ta", "share": 75}, "added_cations_1e14_per_cm2": {"Li": 1.81, "Ta": 5.44}, "method": "Learned potentials made this structure. NEP89 quenched the two films, and PET-MAD relaxed them, and then, with every mass set to 25 u, melted the middle of the stack at 5000 K, held it at 3200 K for 4.5 ps, cooled it to 1400 K in 9 ps and then to 100 K, and relaxed it. r²SCAN at 500 eV (PAW, Γ point, dipole correction) then relaxed it for up to 12 steps, towards 0.12 eV/Å. Atoms tagged 0 stayed where the potentials put them, and those tagged 2 moved as one body. The undoped stacks' and crystalline oxides' values were calculated beforehand in the DFT code, with the same PAW files. A threshold shift is the vacuum step of a blank, which is the same stack with a layer of HfO₂, less this stack's.", "check_against_measurements": "This method missed its check: for six elements, differences between mean shifts were 0.32 V off, where 0.25 was allowed and predicting no change gives 0.44. That supports a large change's direction, and not its size. The other quantities are unchecked. No measured shift was compared for Li.", "limits": "There is no silicon channel, gate metal or fixed charge, and the layer was put at the interface by hand. The potentials have no explicit long-range electrostatics. PET-MAD's energies favour large dipoles more than r²SCAN's do, so it probably exaggerates differences between layers. The slab's free faces can set its gap. The melt's height is fixed by an assumed volume for each oxide, which the added thickness mostly repeats.", "note": "This is one small glass. Its step scatters from glass to glass by 0.6 to 1.2 V, depending on the layer, so only the mean of many is a prediction. A state's shares are as the DFT code divides it among the atoms, and another division would give other shares.", "zero_of_the_shifts": "The blank only adds HfO₂ to HfO₂, which should shift nothing, yet its vacuum step lies 0.26 ± 0.05 V from that of the stack with no layer, for an unknown cause. So the zero of these shifts is unsure by about that much, and those from the blank were mostly more negative than the measured ones.", "threshold_shift_of_all_cells_V": {"mean": -0.517, "standard_error": 0.08, "cells": 126, "mean_from_the_stack_with_no_layer": -0.257}, "r2SCAN": {"vacuum_step_hafnia_less_silica_eV": 0.007, "slab_gap_eV": 3.38, "highest_filled_state_shares": {"O": 0.95, "Si": 0.0, "Hf": 0.04, "Ta": 0.01, "Li": 0.0}, "lowest_empty_state_shares": {"O": 0.35, "Si": 0.01, "Hf": 0.06, "Ta": 0.57, "Li": 0.01}, "threshold_shift_V": -0.976, "largest_force_left_eV_per_angstrom": 0.057, "dopants": {"Li": {"effective_coordination_number": 3.38, "oxygen_bond_angstrom": 2.009, "share_of_its_oxygens_on_Si": 0.57, "share_of_its_oxygens_on_Hf": 0.71}, "Ta": {"effective_coordination_number": 4.91, "oxygen_bond_angstrom": 1.931, "share_of_its_oxygens_on_Si": 0.12, "share_of_its_oxygens_on_Hf": 0.76}}, "Si_O_Si_bridges": 45, "oxygens_on_one_Si": 6, "O_O_bonds": 0}, "structure_from_the_learned_potentials": {"cell_angstrom": [10.5, 10.5, 29.0], "elements": "O O O Si O O Si O O Si Si Si O O Si Si O Si O Si O Si Si Si O O Si O Si O O O Si Si O O Si O O Si O O Si O O O O O O O O O O Si O Si Si O O Si O O O O O O O O Si O O O O Hf Hf O O O O O O O O Hf Hf O O Hf O O O Hf O O O O Hf Hf O O O O Hf O Hf O O O Hf O Hf Hf O O O O O Hf Hf Hf O O O Hf Hf O O Hf O Hf O O O Hf O Hf O O O O Hf O Hf O O Ta Ta O O O O O Ta Ta O Ta Li Li Ta O O O O O O O O O", "tags": "011011110011110001000010000011011101011110111101000011001110011110001010212112212221211212111111112222111222212212111221122122111222221121122211111111111111111111111111", "positions_angstrom": [[9.99, 1.163, 5.225], [5.764, 0.555, 10.6], [2.516, 10.465, 14.536], [6.334, 0.602, 7.015], [10.152, 8.341, 9.192], [6.857, 6.376, 12.198], [8.386, 2.703, 11.049], [0.408, 9.29, 11.398], [8.33, 4.993, 7.718], [7.31, 4.896, 8.982], [0.175, 1.82, 9.175], [3.63, 7.687, 9.142], [8.466, 10.08, 10.441], [1.108, 2.874, 9.966], [10.016, 8.405, 7.606], [2.273, 7.023, 6.835], [2.165, 5.665, 5.937], [7.227, 7.229, 10.92], [5.89, 4.426, 8.301], [10.462, 2.546, 6.014], [2.137, 4.033, 8.007], [7.879, 7.685, 5.792], [3.683, 4.108, 11.708], [8.198, 4.75, 6.101], [9.816, 9.944, 7.105], [5.176, 10.099, 6.463], [4.969, 8.501, 6.685], [7.59, 0.715, 5.997], [5.6, 1.547, 11.878], [7.198, 6.374, 9.566], [8.616, 7.689, 7.229], [4.687, 2.875, 11.736], [1.268, 5.584, 11.859], [9.557, 8.892, 10.581], [2.608, 6.528, 8.36], [7.177, 2.043, 11.969], [9.007, 10.452, 5.78], [2.142, 4.232, 12.32], [3.391, 4.342, 10.143], [6.892, 10.07, 9.947], [2.749, 10.188, 11.715], [3.49, 7.952, 6.241], [3.838, 6.923, 12.048], [8.793, 7.678, 11.333], [9.204, 1.899, 9.882], [8.171, 2.411, 15.863], [8.546, 9.016, 5.028], [0.03, 5.631, 12.866], [6.987, 0.029, 8.38], [0.841, 7.789, 6.884], [8.214, 6.169, 5.258], [1.482, 3.083, 5.654], [4.255, 7.093, 10.488], [3.055, 0.508, 13.101], [6.249, 7.796, 5.947], [5.566, 3.624, 6.902], [1.886, 4.228, 9.548], [4.591, 7.771, 13.137], [0.989, 0.431, 9.518], [2.477, 4.132, 6.422], [10.492, 2.224, 7.597], [7.751, 3.945, 10.225], [6.471, 8.606, 10.496], [2.578, 8.888, 9.513], [4.39, 5.377, 12.44], [5.664, 2.043, 7.215], [4.088, 3.887, 6.274], [4.992, 8.235, 8.274], [1.715, 9.845, 10.512], [6.736, 4.058, 5.854], [0.965, 5.386, 10.27], [9.41, 3.754, 5.671], [3.628, 0.444, 21.958], [9.005, 0.572, 19.973], [2.215, 5.7, 22.443], [8.199, 0.48, 18.14], [2.558, 0.705, 18.033], [8.836, 2.202, 23.922], [8.838, 9.198, 23.924], [10.113, 5.658, 19.978], [1.1, 0.451, 22.158], [6.351, 3.952, 22.158], [0.778, 9.202, 23.97], [9.895, 7.788, 19.934], [10.132, 0.45, 23.55], [6.428, 4.581, 14.931], [4.683, 0.801, 13.042], [2.216, 9.2, 22.443], [1.033, 6.077, 16.7], [8.837, 5.702, 23.925], [10.039, 0.949, 14.221], [8.981, 3.876, 19.783], [7.797, 2.252, 20.393], [7.509, 7.34, 14.549], [7.533, 5.496, 20.241], [2.608, 8.603, 16.543], [6.88, 9.224, 18.43], [3.803, 0.542, 19.744], [8.88, 7.445, 21.965], [3.586, 9.198, 23.916], [8.88, 0.446, 21.967], [0.778, 2.201, 23.971], [5.911, 6.396, 14.047], [2.427, 2.182, 20.297], [1.19, 5.494, 18.683], [6.352, 0.453, 22.157], [3.627, 3.948, 21.96], [1.099, 3.95, 22.155], [4.88, 7.45, 23.545], [7.179, 6.219, 17.064], [7.468, 9.202, 22.45], [2.214, 2.202, 22.442], [7.694, 9.333, 20.272], [6.026, 2.201, 23.971], [3.054, 9.204, 20.251], [5.622, 7.569, 18.858], [10.278, 2.142, 19.962], [4.879, 0.45, 23.543], [10.132, 3.95, 23.549], [1.202, 2.286, 18.59], [9.17, 5.244, 15.712], [1.101, 7.45, 22.157], [6.353, 7.452, 22.16], [3.555, 7.303, 19.811], [4.88, 3.95, 23.544], [6.026, 5.7, 23.972], [10.422, 9.683, 20.001], [8.968, 0.556, 16.309], [10.124, 7.371, 14.681], [7.466, 2.202, 22.45], [3.585, 2.199, 23.913], [3.587, 5.702, 23.914], [0.78, 5.699, 23.969], [10.132, 7.45, 23.549], [10.342, 9.485, 16.047], [8.616, 7.584, 16.195], [3.629, 7.446, 21.958], [8.789, 7.856, 18.272], [1.249, 7.481, 19.194], [8.877, 3.949, 21.967], [7.467, 5.701, 22.452], [6.026, 9.203, 23.971], [1.665, 10.329, 16.38], [2.45, 5.535, 20.36], [2.308, 6.043, 14.604], [6.333, 5.684, 18.781], [3.947, 3.903, 19.812], [2.208, 6.904, 12.026], [4.77, 6.801, 15.692], [7.686, 4.039, 18.156], [2.539, 3.826, 18.406], [9.542, 3.015, 12.167], [3.032, 6.855, 16.24], [0.455, 5.672, 14.88], [10.455, 3.891, 18.224], [7.713, 4.189, 16.232], [8.794, 6.789, 13.11], [0.078, 9.178, 14.106], [0.315, 2.391, 13.429], [0.554, 3.657, 14.737], [2.023, 1.78, 12.888], [0.269, 1.293, 17.011], [3.253, 6.319, 18.016], [7.632, 9.352, 16.37], [4.874, 2.324, 19.984], [5.144, 4.321, 18.26], [4.889, 5.633, 20.252], [5.312, 10.313, 18.706]]}, "structure_after_r2SCAN": {"cell_angstrom": [10.5, 10.5, 29.0], "elements": "O O O Si O O Si O O Si Si Si O O Si Si O Si O Si O Si Si Si O O Si O Si O O O Si Si O O Si O O Si O O Si O O O O O O O O O O Si O Si Si O O Si O O O O O O O O Si O O O O Hf Hf O O O O O O O O Hf Hf O O Hf O O O Hf O O O O Hf Hf O O O O Hf O Hf O O O Hf O Hf Hf O O O O O Hf Hf Hf O O O Hf Hf O O Hf O Hf O O O Hf O Hf O O O O Hf O Hf O O Ta Ta O O O O O Ta Ta O Ta Li Li Ta O O O O O O O O O", "tags": "011011110011110001000010000011011101011110111101000011001110011110001010212112212221211212111111112222111222212212111221122122111222221121122211111111111111111111111111", "positions_angstrom": [[9.99, 1.163, 5.225], [5.905, 0.646, 10.61], [2.601, 10.52, 14.43], [6.334, 0.602, 7.015], [10.202, 8.349, 9.179], [6.923, 6.424, 12.179], [8.497, 2.803, 11.096], [0.484, 9.331, 11.366], [8.33, 4.993, 7.718], [7.31, 4.896, 8.982], [0.21, 1.846, 9.182], [3.654, 7.676, 9.144], [8.548, 10.114, 10.411], [1.151, 2.894, 9.977], [10.016, 8.405, 7.606], [2.273, 7.023, 6.835], [2.165, 5.665, 5.937], [7.291, 7.256, 10.892], [5.89, 4.426, 8.301], [10.462, 2.546, 6.014], [2.137, 4.033, 8.007], [7.879, 7.685, 5.792], [3.748, 4.149, 11.698], [8.198, 4.75, 6.101], [9.816, 9.944, 7.105], [5.176, 10.099, 6.463], [4.969, 8.501, 6.685], [7.59, 0.715, 5.997], [5.732, 1.636, 11.885], [7.22, 6.386, 9.547], [8.616, 7.689, 7.229], [4.79, 2.94, 11.703], [1.342, 5.727, 11.804], [9.628, 8.924, 10.566], [2.608, 6.528, 8.36], [7.303, 2.127, 12.028], [9.007, 10.452, 5.78], [2.169, 4.34, 12.284], [3.421, 4.346, 10.132], [6.966, 10.107, 9.954], [2.807, 10.354, 11.65], [3.49, 7.952, 6.241], [3.968, 6.95, 12.017], [8.861, 7.7, 11.283], [9.269, 1.942, 9.933], [8.471, 2.785, 15.863], [8.546, 9.016, 5.028], [0.169, 5.857, 12.868], [6.987, 0.029, 8.38], [0.841, 7.789, 6.884], [8.214, 6.169, 5.258], [1.482, 3.083, 5.654], [4.354, 7.056, 10.435], [3.186, 0.626, 13.046], [6.249, 7.796, 5.947], [5.566, 3.624, 6.902], [1.913, 4.252, 9.551], [4.739, 7.876, 13.024], [1.039, 0.456, 9.468], [2.477, 4.132, 6.422], [10.492, 2.224, 7.597], [7.782, 3.963, 10.215], [6.539, 8.644, 10.483], [2.635, 8.9, 9.525], [4.442, 5.41, 12.429], [5.664, 2.043, 7.215], [4.088, 3.887, 6.274], [4.992, 8.235, 8.274], [1.78, 9.899, 10.485], [6.736, 4.058, 5.854], [0.994, 5.432, 10.239], [9.41, 3.754, 5.671], [4.117, 0.862, 21.908], [9.454, 0.977, 19.925], [2.704, 6.119, 22.393], [8.609, 0.847, 18.1], [2.96, 1.102, 17.982], [9.325, 2.62, 23.873], [9.327, 9.616, 23.874], [10.569, 6.064, 19.978], [1.589, 0.869, 22.108], [6.84, 4.37, 22.108], [1.267, 9.62, 23.92], [10.296, 8.191, 19.859], [10.621, 0.868, 23.5], [6.688, 4.923, 14.939], [4.822, 0.86, 13.024], [2.705, 9.618, 22.394], [1.385, 6.43, 16.676], [9.326, 6.12, 23.876], [10.347, 1.37, 14.224], [9.438, 4.291, 19.751], [8.261, 2.674, 20.334], [7.788, 7.686, 14.439], [7.998, 5.939, 20.196], [2.97, 8.998, 16.63], [7.295, 9.638, 18.396], [4.221, 0.946, 19.692], [9.368, 7.863, 21.916], [4.075, 9.616, 23.866], [9.369, 0.864, 21.917], [1.267, 2.62, 23.921], [6.179, 6.704, 14.071], [2.88, 2.604, 20.238], [1.624, 5.897, 18.679], [6.841, 0.871, 22.108], [4.116, 4.366, 21.91], [1.588, 4.369, 22.105], [5.369, 7.869, 23.495], [7.482, 6.627, 16.972], [7.957, 9.62, 22.401], [2.703, 2.62, 22.393], [8.145, 9.73, 20.22], [6.515, 2.619, 23.922], [3.496, 9.607, 20.197], [6.022, 7.984, 18.833], [10.736, 2.536, 19.917], [5.368, 0.868, 23.494], [10.621, 4.368, 23.499], [1.633, 2.692, 18.535], [9.479, 5.574, 15.667], [1.59, 7.868, 22.107], [6.842, 7.87, 22.11], [4.032, 7.72, 19.759], [5.369, 4.368, 23.494], [6.515, 6.118, 23.922], [10.856, 10.078, 19.892], [9.331, 0.941, 16.267], [10.441, 7.701, 14.643], [7.955, 2.62, 22.4], [4.074, 2.617, 23.864], [4.076, 6.12, 23.865], [1.268, 6.118, 23.92], [10.621, 7.868, 23.499], [10.683, 9.835, 16.049], [8.904, 7.96, 16.123], [4.118, 7.864, 21.909], [9.16, 8.205, 18.193], [1.638, 7.881, 19.11], [9.366, 4.367, 21.917], [7.956, 6.12, 22.402], [6.515, 9.621, 23.921], [1.976, 10.673, 16.397], [2.925, 5.956, 20.31], [2.606, 6.428, 14.559], [6.763, 6.091, 18.761], [4.392, 4.289, 19.761], [2.333, 7.003, 11.92], [5.059, 7.273, 15.65], [8.124, 4.505, 18.136], [2.979, 4.222, 18.354], [9.678, 3.224, 12.142], [3.336, 7.258, 16.227], [0.778, 6.005, 14.878], [10.887, 4.297, 18.194], [8.013, 4.56, 16.219], [9.061, 7.021, 13.108], [0.616, 9.449, 14.158], [0.604, 2.77, 13.362], [0.878, 3.991, 14.708], [2.294, 1.992, 12.903], [0.63, 1.674, 16.984], [3.66, 6.701, 17.971], [7.976, 9.737, 16.307], [5.325, 2.723, 19.934], [5.592, 4.716, 18.204], [5.351, 6.028, 20.208], [5.737, 10.734, 18.664]]}, "run_times": ["melt and quench of 2 cells with the learned potential PET-MAD, 64 runs (168 atoms): 2,199 to 11,601 s each on 4 vCPUs (AMD EPYC, Intel Xeon).", "r²SCAN relaxation, 127 runs (168 atoms): 124 to 690 s each on 16 vCPUs (AMD EPYC, Intel Xeon).", "HSE06 single point, 4 runs (168 atoms): 436 to 1,161 s each on 16 vCPUs (AMD EPYC, Intel Xeon)."]}